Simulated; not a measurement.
{"formula": "TiO", "space_group": "P-6m2", "property": "orbital make-up of the electronic states", "method": {"name": "r²SCAN+U (U = 1.4 eV on Ti), with Löwdin's projections of the states", "program": "our DFT code", "known_error": "In our tests on eleven compounds of Cr to Ni, VASP's U, which acts on other orbitals than our DFT code's, gave the d states 1 to 9 points more of the valence edge, in one made the lowest empty state another band's, and moved the d states' centre up by up to 0.4 eV and the anion's p down by up to 0.6 in the five where those were compared, while another choice of orbitals often changes a share by 10 to 60% of itself."}, "notes": ["Our DFT code projects the states on free atoms' orbitals, made orthogonal by Löwdin's method, and our own script averages over energy, so counts and shares are approximate.", "A shell's centre is the mean energy of the middle 80% of its filled states, over all its element's atoms, and its marks are the means around their 10% and 90% points. Its count includes its share of the bonds, so a formally empty shell has one too.", "What a shell has below the lowest energy that is counted, as in the 2s bands of N, O and F, is left out, so its count can be short.", "Energies are from the Fermi level, and states are counted down to −12 eV. A shell may have gaps between its marks, so its centre is a mean and needn't be a level. Weight in a distant band can pull a mark far out, and the centre too.", "The U lowers the filled states of the shell that it acts on and raises the empty ones, so these figures depend on its size.", "Densities of states are of both spins, and are converged to about 5%, except beside narrow peaks and in dips. Those at the Fermi level are averaged over about 0.1 eV, so beside a steep edge they take in its tail.", "Most metals' empty p shells aren't projected on, so their neighbours' counts and shares take in part of that weight.", "The remaining notes are on the crystal's structure and ground state.", "A real form can lie above another if it is made at high pressure or temperature. DFT can also misrank two forms, as r²SCAN puts rutile above anatase, and hcp Co above bcc."], "caution": "The crystal's structure or ground state is in some doubt; see the notes after the results.", "structure": {"cell": {"a": 2.813, "c": 2.823}, "sites": [["Ti", "1a", 0, 0, 0], ["O", "1d", "1/3", "2/3", 0.5]], "relaxed_in": "r²SCAN+U (U = 1.4 eV on Ti)", "starting_structure": "a calculated one from the Open Quantum Materials Database"}, "values": {"filled_shells": {"Ti 3d": {"electrons_per_atom": 2.6, "centre_eV": -3.09, "lower_mark_eV": -8.2, "upper_mark_eV": -0.9}, "O 2p": {"electrons_per_atom": 5.0, "centre_eV": -7.31, "lower_mark_eV": -8.8, "upper_mark_eV": -6.1}}, "states_at_the_fermi_level_per_eV_per_atom": 0.015, "mean_states_per_eV_per_atom_in_ranges_from_the_fermi_level": {"−1.5 to 0 eV": 0.41, "−0.3 to 0 eV": 0.011, "0 to 0.3 eV": 0.049, "0 to 1.5 eV": 0.56}, "shares_at_the_fermi_level_percent": {"Ti 3d": 99, "O 2p": 1}, "states_at_the_fermi_level_per_eV_per_atom_of_its_element": {"Ti 3d": 0.03, "O 2p": 0.0}}, "ground_state": {"method": "r²SCAN+U", "program": "our DFT code", "energy_above_hull_meV_per_atom": 96, "magnetic_order": "none"}, "notes_on_the_results": {"notes": ["Within 1.5 eV of the Fermi level the density of states, per eV and atom and averaged over about 0.1 eV, is highest (1.13) at −1.30 eV. It stays above half of that from −1.48 to −0.98 eV. Within 1.5 eV of the Fermi level it is lowest (0.010) at −0.10 eV.", "The remaining notes are on the crystal's structure and ground state.", "Another structure of this formula, one from the Materials Project in space group P-62m, lies 83 meV per atom below the crystal.", "The lowest calculated mixture of competing phases rests on the fitted energy of Ti, with which that metal's compounds are usually off by 0.1 eV for each of its atoms, and seldom by over 0.3. Alloys and other metal-rich compounds of Ti are left out in r²SCAN+U, and one of them might lower the mixture.", "The crystal comes out as a metal with its U, which suits insulators: a U favours moments, and an order of charges or orbitals that would open a gap can be missed."]}, "run_times": {"this_property": ["Our DFT code, r²SCAN+U single point with density of states (2 atoms, 2,548 k-points, 16,767-point k-mesh for the density of states): 12 s on 4 vCPUs (AMD EPYC)."]}}